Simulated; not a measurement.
{"material": "WP₂ on GaN(10-10)", "family": "contacts to nitride semiconductors", "design": {"semiconductor": "GaN", "face": "(10-10)", "contact": "WP2"}, "name": "WP₂ on GaN(10-10)", "semiconductor": "GaN", "semiconductor_face": "(10-10)", "contact": "WP2", "contact_structure": "relaxed from COD 1537273", "contact_space_group": "Cmc2_1", "spin": "none, so any magnetic order is left out", "terminating_element": null, "segregated_element": null, "method": "Periodic cells of alternating semiconductor and contact, each with two interfaces and its own orientation of the contact, which takes the strain. The learned potential PET-MAD chose each cell's endings and arrangement. Our DFT code then relaxed all but the semiconductor's middle in r²SCAN (PAW, 480 eV). A barrier joins r²SCAN's Fermi level to the bulk's HSE06 band edges through the electrostatic potential in that middle, with spin–orbit coupling in the valence edge. It and the interface energy are means of the cell's two interfaces. The interface energy is against the bulk semiconductor and the strained contact, whose strain energy is the learned potential's, at the chemical potentials given, which are in the middle of any range that is left free, and against the pure element for any added atoms. That with no reservoir has each cell at the potentials that favour it least, of those that the two crystals allow. A relaxation has settled once its forces are under 0.12 eV/Å and the next step promises under 0.03 eV, or once they are under 0.35 eV/Å and two steps have gained under 0.03 eV.", "check_against_measurements": {"summary": "This method failed its comparison with measurements on such contacts. Against published electron barriers of 13 contacts on GaN and AlN, it was 1.16 eV off (root mean square), though studies of n-type and p-type layers differ by more than that among themselves. Within one study, the difference between two contacts was 1.00 eV off, which is worse than the 0.42 eV of predicting none. AlGaN₂, BN, most compounds and interface energies are unchecked. That comparison came before the search was made to favour stoichiometric faces, and a rerun of most of its cases was still worse than predicting none. The calculated gaps of GaN and AlN are 3.15 and 5.61 eV, against a measured 3.43 (Liu et al., MRS Proceedings) and 6.02 (Physical Review B 82, 075208, 2010). So these values are this method's, and aren't known to be a real contact's.", "properties": {}}, "notes": ["every interface is clean and at 0 K; the search lets the outer 3 to 4 Å of each crystal mix, which for a reactive metal can take up most or all of the contact, as that may be only 11 Å thick", "the search is short and can miss the lowest arrangement, and the barriers have no image lowering or band bending", "the k-mesh is shifted to leave out the zone's centre, so states at a band's very edge aren't sampled; a negative barrier means that the Fermi level lies in the band, and its size is rough", "VASP supplied the band edges' small steps from the k-mesh to the true extrema, and the spin–orbit shift", "in choosing the cells, any more or less N than a stoichiometric face has was priced at whichever end of the semiconductor's range of chemical potentials favours it least"], "caution": "Some of these results are doubtful; see the notes after them.", "electron_barrier_eV": 0.35, "hole_barrier_eV": 2.81, "hse06_band_gap_eV": 3.15, "interface_energy_J_per_m2": 1.64, "interface_energy_with_no_reservoir_J_per_m2": 1.79, "values_are": "means over the cells", "cells_without_a_result": 0, "barrier_standard_error_eV": 0.19, "barrier_standard_error_is": "from the 0.27 eV by which such a contact's cells usually scatter", "chemical_potentials_against_the_elements_eV": {"Ga": -0.65, "N": -0.65, "W": -0.61, "P": -0.3}, "cells": [{"contact_face": "(010)", "contact_strains_percent": [4.1, 0.2], "area_angstrom2": 33.1, "formula": "Ga32N32P20W8", "electron_barrier_eV": 0.42, "hole_barrier_eV": 2.73, "interface_energy_J_per_m2": 1.41, "k_mesh": [6, 6, 1], "largest_force_eV_per_angstrom": 0.094, "relaxation_settled": true, "thickest_mixed_layer_angstrom": 0.0, "contact_atoms": 28, "contact_atoms_over_3.6_angstrom_from_the_semiconductors": 20, "structure_from_the_learned_potential": {"lattice_angstrom": [[3.188, 5.194, 0.0], [-3.188, 5.194, 0.0], [1.6, 0.035, 35.222]], "species": ["P", "P", "W", "W", "P", "P", "P", "P", "Ga", "Ga", "N", "N", "N", "Ga", "N", "Ga", "Ga", "Ga", "N", "N", "N", "N", "Ga", "Ga", "Ga", "N", "Ga", "N", "Ga", "N", "Ga", "N", "Ga", "N", "Ga", "N", "Ga", "N", "Ga", "N", "Ga", "N", "Ga", "N", "Ga", "N", "Ga", "N", "Ga", "N", "Ga", "N", "Ga", "N", "Ga", "N", "Ga", "Ga", "N", "N", "N", "N", "Ga", "Ga", "Ga", "N", "Ga", "N", "N", "N", "Ga", "Ga", "P", "P", "P", "P", "W", "W", "P", "P", "P", "P", "W", "W", "P", "P", "P", "P", "W", "W", "P", "P"], "cartesian_positions_angstrom": [[-0.024, 6.308, -14.049], [-0.022, 1.169, -14.029], [-1.636, 3.135, -13.835], [1.595, 3.134, -13.831], [-0.025, 9.858, -12.636], [-0.027, 4.593, -12.62], [1.173, 7.439, -11.536], [-1.195, 7.44, -11.532], [1.594, 5.28, -10.295], [-1.578, 5.278, -10.293], [-1.648, 3.233, -10.146], [1.637, 3.235, -10.143], [0.004, 0.633, -9.254], [-0.003, 2.58, -9.215], [0.004, 5.791, -9.186], [-0.003, 7.754, -9.058], [0.001, 10.407, -7.387], [0.001, 5.167, -7.357], [-0.002, 3.215, -7.386], [-0.001, 8.451, -7.308], [-1.594, 5.829, -6.453], [1.594, 5.829, -6.452], [-1.604, 7.782, -6.418], [1.602, 7.782, -6.418], [1.596, 5.196, -4.596], [1.59, 3.24, -4.603], [-1.595, 5.196, -4.596], [-1.591, 3.24, -4.602], [0.0, 2.599, -3.682], [0.0, 0.642, -3.682], [0.0, 7.792, -3.682], [0.0, 5.836, -3.682], [0.0, 0.002, -1.841], [0.0, 8.433, -1.841], [0.0, 5.196, -1.841], [0.0, 3.239, -1.841], [1.594, 2.599, -0.92], [-1.594, 5.836, -0.92], [-1.594, 2.599, -0.92], [1.594, 5.836, -0.92], [-1.594, 5.196, 0.92], [-1.594, 3.239, 0.92], [1.594, 5.196, 0.92], [1.594, 3.239, 0.92], [0.0, 7.792, 1.841], [0.0, 5.836, 1.841], [0.0, 2.599, 1.841], [0.0, 0.642, 1.841], [0.0, 5.196, 3.682], [0.0, 3.239, 3.682], [0.0, 0.002, 3.682], [0.0, 8.433, 3.682], [-1.595, 2.602, 4.597], [1.597, 5.839, 4.602], [1.596, 2.602, 4.597], [-1.598, 5.839, 4.602], [-1.602, 5.191, 6.417], [1.603, 5.191, 6.417], [1.595, 3.239, 6.452], [-1.593, 3.238, 6.452], [-0.0, 5.862, 7.306], [-0.0, 0.627, 7.384], [0.002, 2.58, 7.358], [0.002, 7.819, 7.388], [-0.001, 5.169, 9.057], [0.004, 3.206, 9.187], [-0.001, 10.383, 9.213], [0.004, 8.437, 9.254], [-1.548, 5.847, 10.141], [1.544, 5.844, 10.142], [-1.58, 2.695, 10.294], [1.592, 2.697, 10.297], [-1.188, 4.864, 11.532], [1.18, 4.863, 11.534], [-0.016, 2.017, 12.618], [-0.013, 7.286, 12.634], [-1.585, 5.756, 13.828], [1.56, 5.756, 13.83], [-0.013, 8.985, 14.026], [-0.014, 3.736, 14.044], [-0.015, 6.393, 15.62], [-0.014, 1.202, 15.621], [1.584, 3.162, 15.873], [-1.611, 3.161, 15.874], [-0.016, 4.723, 17.029], [-0.014, 9.922, 17.031], [-1.611, 7.322, 18.188], [1.575, 7.317, 18.19], [-0.021, 5.757, 19.345], [-0.014, 0.564, 19.347], [-1.613, 3.797, 19.597], [1.577, 3.799, 19.595]]}, "structure_relaxed_in_r2scan": {"lattice_angstrom": [[3.188, 5.194, 0.0], [-3.188, 5.194, 0.0], [1.592, 0.012, 35.196]], "species": ["P", "P", "W", "W", "P", "P", "P", "P", "Ga", "Ga", "N", "N", "N", "Ga", "N", "Ga", "Ga", "Ga", "N", "N", "N", "N", "Ga", "Ga", "Ga", "N", "Ga", "N", "Ga", "N", "Ga", "N", "Ga", "N", "Ga", "N", "Ga", "N", "Ga", "N", "Ga", "N", "Ga", "N", "Ga", "N", "Ga", "N", "Ga", "N", "Ga", "N", "Ga", "N", "Ga", "N", "Ga", "Ga", "N", "N", "N", "N", "Ga", "Ga", "Ga", "N", "Ga", "N", "N", "N", "Ga", "Ga", "P", "P", "P", "P", "W", "W", "P", "P", "P", "P", "W", "W", "P", "P", "P", "P", "W", "W", "P", "P"], "cartesian_positions_angstrom": [[-0.007, 6.332, -14.046], [-0.007, 1.184, -14.04], [-1.623, 3.159, -13.826], [1.609, 3.159, -13.825], [-0.007, 9.9, -12.651], [-0.007, 4.626, -12.622], [1.174, 7.439, -11.536], [-1.185, 7.439, -11.535], [1.587, 5.289, -10.305], [-1.594, 5.289, -10.305], [-1.651, 3.234, -10.131], [1.642, 3.234, -10.13], [-0.003, 0.648, -9.243], [-0.004, 2.587, -9.214], [-0.003, 5.803, -9.179], [-0.004, 7.762, -9.057], [-0.002, 10.416, -7.394], [-0.002, 5.176, -7.367], [-0.002, 3.223, -7.374], [-0.002, 8.457, -7.298], [-1.596, 5.833, -6.445], [1.592, 5.833, -6.445], [-1.605, 7.785, -6.42], [1.601, 7.785, -6.42], [1.596, 5.198, -4.602], [1.59, 3.241, -4.595], [-1.596, 5.198, -4.602], [-1.59, 3.241, -4.595], [0.0, 2.599, -3.682], [0.0, 0.642, -3.682], [0.0, 7.792, -3.682], [0.0, 5.836, -3.682], [0.0, 0.002, -1.841], [0.0, 8.433, -1.841], [0.0, 5.196, -1.841], [0.0, 3.239, -1.841], [1.594, 2.599, -0.92], [-1.594, 5.836, -0.92], [-1.594, 2.599, -0.92], [1.594, 5.836, -0.92], [-1.594, 5.196, 0.92], [-1.594, 3.239, 0.92], [1.594, 5.196, 0.92], [1.594, 3.239, 0.92], [0.0, 7.792, 1.841], [0.0, 5.836, 1.841], [0.0, 2.599, 1.841], [0.0, 0.642, 1.841], [0.0, 5.196, 3.682], [0.0, 3.239, 3.682], [0.0, 0.002, 3.682], [0.0, 8.433, 3.682], [-1.596, 2.602, 4.603], [1.598, 5.84, 4.595], [1.596, 2.602, 4.603], [-1.598, 5.84, 4.595], [-1.604, 5.192, 6.421], [1.602, 5.192, 6.421], [1.593, 3.24, 6.445], [-1.596, 3.241, 6.445], [-0.001, 5.866, 7.299], [-0.002, 0.631, 7.375], [-0.001, 2.585, 7.368], [-0.001, 7.824, 7.395], [-0.003, 5.172, 9.058], [-0.002, 3.213, 9.179], [-0.003, 10.385, 9.215], [-0.002, 8.446, 9.243], [-1.545, 5.84, 10.13], [1.539, 5.84, 10.131], [-1.592, 2.701, 10.307], [1.589, 2.701, 10.307], [-1.184, 4.852, 11.536], [1.175, 4.852, 11.537], [-0.008, 2.039, 12.623], [-0.008, 7.314, 12.652], [-1.58, 5.766, 13.827], [1.564, 5.767, 13.827], [-0.008, 8.986, 14.041], [-0.008, 3.746, 14.047], [-0.009, 6.392, 15.616], [-0.007, 1.198, 15.602], [1.59, 3.167, 15.866], [-1.606, 3.166, 15.865], [-0.008, 4.731, 17.029], [-0.008, 9.935, 17.024], [-1.603, 7.337, 18.172], [1.585, 7.328, 18.168], [-0.013, 5.762, 19.332], [-0.005, 0.569, 19.331], [-1.604, 3.795, 19.579], [1.586, 3.795, 19.593]]}}, {"contact_face": "(010)", "contact_strains_percent": [4.1, 0.2], "area_angstrom2": 33.1, "formula": "Ga32N32P24W12", "electron_barrier_eV": 0.27, "hole_barrier_eV": 2.88, "interface_energy_J_per_m2": 1.88, "k_mesh": [6, 6, 1], "largest_force_eV_per_angstrom": 0.118, "relaxation_settled": true, "thickest_mixed_layer_angstrom": 0.0, "contact_atoms": 36, "contact_atoms_over_3.6_angstrom_from_the_semiconductors": 24, "structure_from_the_learned_potential": {"lattice_angstrom": [[3.188, 5.194, 0.0], [-3.188, 5.194, 0.0], [-1.596, 0.004, 38.701]], "species": ["P", "P", "P", "P", "W", "W", "P", "P", "Ga", "Ga", "N", "N", "N", "N", "Ga", "Ga", "N", "Ga", "N", "Ga", "N", "N", "Ga", "Ga", "Ga", "N", "Ga", "N", "Ga", "N", "Ga", "N", "Ga", "N", "Ga", "N", "Ga", "N", "Ga", "N", "Ga", "N", "Ga", "N", "Ga", "N", "Ga", "N", "Ga", "N", "Ga", "N", "Ga", "N", "Ga", "N", "Ga", "Ga", "N", "N", "Ga", "Ga", "N", "N", "Ga", "Ga", "N", "N", "N", "N", "Ga", "Ga", "P", "P", "W", "W", "P", "P", "P", "P", "W", "W", "P", "P", "P", "P", "W", "W", "P", "P", "P", "P", "W", "W", "P", "P", "P", "P", "W", "W"], "cartesian_positions_angstrom": [[-0.003, 1.762, -14.415], [-0.003, 6.956, -14.416], [-1.596, 4.356, -13.149], [1.593, 4.356, -13.149], [-0.001, 0.852, -12.238], [-0.001, 6.045, -12.238], [-1.595, 7.809, -11.763], [1.594, 7.809, -11.763], [-1.597, 5.228, -10.16], [1.591, 5.228, -10.16], [1.592, 3.246, -10.128], [-1.596, 3.246, -10.128], [-0.002, 5.834, -9.195], [-0.002, 0.64, -9.195], [-0.002, 7.772, -9.177], [-0.002, 2.578, -9.177], [-0.0, 3.234, -7.37], [0.0, 5.181, -7.336], [-0.001, 8.428, -7.37], [0.0, 10.375, -7.336], [-1.594, 5.83, -6.446], [1.594, 5.83, -6.446], [-1.594, 7.786, -6.431], [1.594, 7.786, -6.431], [1.595, 5.194, -4.588], [1.594, 3.238, -4.61], [-1.594, 5.194, -4.588], [-1.595, 3.238, -4.61], [0.0, 2.599, -3.682], [0.0, 0.642, -3.682], [0.0, 7.792, -3.682], [0.0, 5.836, -3.682], [0.0, 0.002, -1.841], [0.0, 8.433, -1.841], [0.0, 5.196, -1.841], [0.0, 3.239, -1.841], [1.594, 2.599, -0.92], [-1.594, 5.836, -0.92], [-1.594, 2.599, -0.92], [1.594, 5.836, -0.92], [-1.594, 5.196, 0.92], [-1.594, 3.239, 0.92], [1.594, 5.196, 0.92], [1.594, 3.239, 0.92], [0.0, 7.792, 1.841], [0.0, 5.836, 1.841], [0.0, 2.599, 1.841], [0.0, 0.642, 1.841], [0.0, 5.196, 3.682], [0.0, 3.239, 3.682], [0.0, 0.002, 3.682], [0.0, 8.433, 3.682], [-1.594, 2.599, 4.588], [1.594, 5.836, 4.61], [1.595, 2.599, 4.588], [-1.595, 5.836, 4.61], [1.594, 5.194, 6.431], [-1.594, 5.194, 6.431], [-1.594, 3.239, 6.446], [1.595, 3.239, 6.446], [0.001, 2.592, 7.335], [0.001, 7.785, 7.335], [-0.0, 0.644, 7.371], [-0.0, 5.838, 7.371], [-0.001, 5.185, 9.178], [-0.001, 10.379, 9.178], [0.001, 3.246, 9.195], [0.001, 8.44, 9.195], [1.593, 5.854, 10.131], [-1.595, 5.854, 10.131], [-1.594, 7.835, 10.159], [1.594, 7.835, 10.159], [1.595, 5.227, 11.766], [-1.593, 5.227, 11.766], [0.0, 3.46, 12.238], [0.0, 8.654, 12.238], [-1.595, 6.961, 13.154], [1.594, 6.961, 13.154], [-0.003, 4.373, 14.417], [-0.003, 9.567, 14.417], [1.593, 5.942, 15.517], [-1.595, 5.942, 15.517], [-0.002, 2.699, 15.825], [-0.002, 7.893, 15.825], [-0.001, 0.108, 17.333], [-0.001, 5.302, 17.333], [-1.597, 3.334, 17.639], [1.592, 3.334, 17.639], [-0.003, 1.766, 18.767], [-0.003, 6.96, 18.767], [-1.599, 4.366, 19.933], [1.59, 4.366, 19.933], [-0.003, 0.737, 21.064], [-0.003, 5.931, 21.064], [1.591, 2.705, 21.369], [-1.597, 2.705, 21.369], [-1.596, 5.288, 22.876], [1.592, 5.288, 22.876], [-0.004, 3.339, 23.186], [-0.004, 8.533, 23.186]]}, "structure_relaxed_in_r2scan": {"lattice_angstrom": [[3.188, 5.194, 0.0], [-3.188, 5.194, 0.0], [-1.596, -0.005, 38.79]], "species": ["P", "P", "P", "P", "W", "W", "P", "P", "Ga", "Ga", "N", "N", "N", "N", "Ga", "Ga", "N", "Ga", "N", "Ga", "N", "N", "Ga", "Ga", "Ga", "N", "Ga", "N", "Ga", "N", "Ga", "N", "Ga", "N", "Ga", "N", "Ga", "N", "Ga", "N", "Ga", "N", "Ga", "N", "Ga", "N", "Ga", "N", "Ga", "N", "Ga", "N", "Ga", "N", "Ga", "N", "Ga", "Ga", "N", "N", "Ga", "Ga", "N", "N", "Ga", "Ga", "N", "N", "N", "N", "Ga", "Ga", "P", "P", "W", "W", "P", "P", "P", "P", "W", "W", "P", "P", "P", "P", "W", "W", "P", "P", "P", "P", "W", "W", "P", "P", "P", "P", "W", "W"], "cartesian_positions_angstrom": [[-0.001, 1.774, -14.488], [-0.001, 6.968, -14.488], [-1.595, 4.376, -13.186], [1.593, 4.376, -13.186], [-0.001, 0.9, -12.299], [-0.001, 6.094, -12.299], [-1.595, 7.829, -11.788], [1.594, 7.829, -11.788], [-1.595, 5.275, -10.178], [1.594, 5.275, -10.178], [1.594, 3.281, -10.14], [-1.595, 3.281, -10.14], [-0.001, 5.851, -9.16], [-0.001, 0.657, -9.16], [-0.0, 7.794, -9.207], [-0.0, 2.6, -9.207], [-0.0, 3.236, -7.37], [-0.0, 5.188, -7.339], [-0.0, 8.43, -7.37], [-0.0, 10.382, -7.339], [-1.594, 5.832, -6.428], [1.594, 5.832, -6.428], [-1.594, 7.785, -6.44], [1.594, 7.785, -6.44], [1.594, 5.194, -4.591], [1.594, 3.238, -4.606], [-1.594, 5.194, -4.591], [-1.594, 3.238, -4.606], [0.0, 2.599, -3.682], [0.0, 0.642, -3.682], [0.0, 7.792, -3.682], [0.0, 5.836, -3.682], [0.0, 0.002, -1.841], [0.0, 8.433, -1.841], [0.0, 5.196, -1.841], [0.0, 3.239, -1.841], [1.594, 2.599, -0.92], [-1.594, 5.836, -0.92], [-1.594, 2.599, -0.92], [1.594, 5.836, -0.92], [-1.594, 5.196, 0.92], [-1.594, 3.239, 0.92], [1.594, 5.196, 0.92], [1.594, 3.239, 0.92], [0.0, 7.792, 1.841], [0.0, 5.836, 1.841], [0.0, 2.599, 1.841], [0.0, 0.642, 1.841], [0.0, 5.196, 3.682], [0.0, 3.239, 3.682], [0.0, 0.002, 3.682], [0.0, 8.433, 3.682], [-1.594, 2.596, 4.59], [1.594, 5.835, 4.604], [1.594, 2.596, 4.59], [-1.594, 5.835, 4.604], [1.594, 5.186, 6.438], [-1.594, 5.186, 6.438], [-1.594, 3.234, 6.426], [1.594, 3.234, 6.426], [-0.0, 2.589, 7.335], [-0.0, 7.783, 7.335], [-0.0, 0.638, 7.366], [-0.0, 5.832, 7.366], [-0.001, 5.196, 9.202], [-0.001, 10.389, 9.202], [-0.0, 3.252, 9.156], [-0.0, 8.446, 9.156], [1.594, 5.876, 10.133], [-1.595, 5.876, 10.134], [-1.595, 7.869, 10.172], [1.594, 7.869, 10.172], [1.593, 5.229, 11.781], [-1.595, 5.229, 11.781], [-0.002, 3.494, 12.292], [-0.002, 8.688, 12.292], [-1.596, 6.971, 13.179], [1.593, 6.971, 13.179], [-0.003, 4.368, 14.48], [-0.003, 9.562, 14.48], [1.592, 5.951, 15.582], [-1.597, 5.952, 15.582], [-0.003, 2.699, 15.871], [-0.003, 7.893, 15.871], [-0.003, 0.127, 17.381], [-0.003, 5.321, 17.381], [-1.597, 3.352, 17.669], [1.591, 3.352, 17.669], [-0.003, 1.777, 18.819], [-0.003, 6.971, 18.819], [-1.597, 4.373, 19.962], [1.591, 4.373, 19.962], [-0.003, 0.754, 21.112], [-0.003, 5.948, 21.112], [1.591, 2.723, 21.4], [-1.597, 2.723, 21.4], [-1.597, 5.294, 22.91], [1.591, 5.294, 22.91], [-0.003, 3.353, 23.2], [-0.003, 8.547, 23.2]]}}], "notes_on_the_results": {"notes": ["at electron barriers under 0.29 eV the Fermi level is inside r²SCAN's own conduction band, whose electrons may hold the barrier up", "the search could add or remove atoms at the chemical potentials given, as if from a reservoir, and the interface energy includes what that gained; had the two crystals been their only source, with pure elements left over, the same cells would give 1.79 J/m², or less if those elements reacted in turn"]}, "run_times": ["structure search with the learned potential PET-MAD, 2 runs (92 to 100 atoms): 600 to 608 s each on 16 vCPUs (AMD EPYC).", "r²SCAN relaxation in our DFT code, 2 runs (92 to 100 atoms): 191 to 210 s each on 16 vCPUs (Intel Xeon).", "r²SCAN single point in our DFT code (92 atoms): 456 s on 16 vCPUs (Intel Xeon).", "r²SCAN single point in our DFT code (100 atoms): 117 s on 16 vCPUs (Intel Xeon)."]}